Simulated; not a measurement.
{"material": "amorphous Al₅₂La₄₈ oxynitride with 41% N", "family": "amorphous high-κ oxides", "design": {"base": "Al", "second": "La", "second_percent": 48, "third": null, "third_percent": 0, "fourth": null, "fourth_percent": 0, "nitrogen": 41}, "nominal_atomic_percent": {"Al": 23.16, "La": 21.38, "N": 22.74, "O": 32.72}, "method": "One cell of this glass, which learned potentials quenched from the melt and DFT then relaxed. One cell's values scatter about the glass's. Springs kept the hot anions from pairing. So fast a quench leaves more disorder than a real glass has, and the composition may really crystallise or unmix. VASP then calculated the cells in r²SCAN+rVV10 at one k-point, without spin. A cell counts as relaxed if no force is over 0.15 eV/Å. A learned potential proposes how the ions follow a strain or a field, and directions in which it slides are pinned. That can leave one cell's modulus a fifth too high. The moduli are Voigt's averages, an upper bound. Neighbours are counted within 1.32 times the cation's usual distance to its three nearest anions, and their means are over the cations. The mean bond length averages each kind of bond's median. The formation energy is from the elements' crystals and molecules, whose runs had their own cutoff and k-meshes, with no correction. The electrons' responses are plain r²SCAN's. The spectrum is of independent electrons on a finer mesh, with the empty bands raised by HSE06's shift. Tauc's line is fitted where α is 30,000 to 200,000 per cm, and no gap is given where it ends well below the cells' lowest transitions. The index is at 633 nm, from ε∞ in a finite field, with that spectrum's dispersion.", "check_against_measurements": {"summary": "Against measurements on dense films and bulk glasses of oxides and oxynitrides, this method's mean error, and its root-mean-square error in a change, were: density 1% low and 5% (45 cases); Young's modulus 18% low and 21% (29 cases); index 1% high and 3% (34 cases); dielectric constant κ 3% low and 37% (76 cases); Tauc gap 13% low and 23% (31 cases, and 1 with no value). Over amorphous materials of all sorts, they were 1% high and 2% for 50 bond lengths, and 1% high and 13% for 53 coordination numbers. No formation energy or thermal conductivity was compared.", "properties": {"density": {"bar": "met", "least_change_taken_as_resolved": "12%"}, "Young's modulus": {"bar": "missed, with an error in a change of 21% (23% among films), against a bar of 11% and 64% for predicting no change", "least_change_taken_as_resolved": "26%"}, "refractive index": {"bar": "missed, with an error in a change of 4.1% among films, against a bar of 3.5% and 19% for predicting no change", "least_change_taken_as_resolved": "7%"}, "dielectric constant κ": {"bar": "missed, with an error in a change of 37% (45% among films), against a bar of 15% and 90% for predicting no change", "least_change_taken_as_resolved": "57%"}, "Tauc gap": {"bar": "missed, with an error in a change of 23%, against a bar of 9% and 39% for predicting no change", "least_change_taken_as_resolved": "26%"}, "mean bond length": {"bar": "missed, with an error in a change of 2.7% among films, against a bar of 2% and 22% for predicting no change", "least_change_taken_as_resolved": "4%"}, "mean coordination number": {"bar": "missed, with an error in a change of 13% (15% among films), against a bar of 10% and 69% for predicting no change", "least_change_taken_as_resolved": "17%"}}}, "known_limit": "In the comparison with measurements, five of nine films with much La or Zr had a calculated κ of 1.6 to 1.8 times the measured one, though two of LaLuO₃ had a third too little. So a rise in κ that comes from adding either may not be real.", "atoms_in_the_cell": {"Al": 23, "La": 22, "N": 23, "O": 33}, "density_g_per_cm3": 4.958, "youngs_modulus_gpa": 88.978, "mean_coordination": 5.044, "mean_bond_length_angstrom": 2.249, "formation_energy_ev_per_atom": -2.597, "bulk_modulus_gpa": 94.951, "shear_modulus_gpa": 33.107, "failures": [], "structure_from_the_learned_potential": {"cubic_cell_side_angstrom": 11.485, "positions_angstrom": {"Al": [[0.691, 5.269, 10.822], [3.809, 3.662, 2.743], [0.041, 8.868, 7.491], [5.419, 8.986, 4.308], [5.374, 6.7, 2.125], [3.196, 6.403, 4.241], [9.332, 10.512, 6.354], [1.978, 0.927, 3.165], [8.784, 8.46, 8.41], [1.034, 6.507, 1.935], [4.084, 11.481, 5.757], [8.654, 1.47, 0.87], [8.028, 8.004, 2.882], [1.375, 10.949, 0.22], [9.815, 6.281, 9.121], [9.419, 4.794, 6.18], [11.171, 7.008, 4.501], [3.723, 5.737, 0.375], [8.42, 7.686, 5.376], [6.939, 10.615, 1.964], [4.949, 3.639, 9.771], [4.906, 0.786, 2.962], [3.344, 1.709, 0.536]], "La": [[2.768, 10.902, 9.019], [10.678, 10.012, 2.584], [6.058, 0.447, 10.846], [9.936, 11.328, 9.381], [4.021, 2.997, 6.077], [6.429, 3.498, 1.286], [6.475, 5.812, 7.721], [2.421, 8.907, 5.581], [0.875, 5.758, 7.054], [3.677, 9.489, 1.48], [1.681, 2.876, 9.049], [6.295, 10.208, 7.46], [6.779, 8.018, 10.924], [7.219, 2.292, 7.197], [3.321, 7.412, 9.484], [0.232, 2.278, 1.185], [0.921, 3.995, 4.108], [0.239, 8.223, 10.843], [0.395, 1.073, 6.3], [9.245, 1.684, 3.864], [9.53, 3.434, 9.875], [9.542, 5.64, 1.553]], "N": [[4.633, 9.68, 5.794], [4.842, 2.514, 11.216], [1.456, 10.977, 2.064], [5.41, 0.991, 6.59], [0.293, 1.687, 3.906], [1.989, 1.035, 10.873], [3.482, 0.662, 4.175], [2.375, 9.48, 10.949], [8.412, 8.932, 6.699], [10.969, 10.57, 7.27], [2.497, 2.532, 2.042], [9.886, 4.834, 8.0], [4.403, 7.659, 3.435], [10.396, 5.864, 10.806], [8.989, 3.301, 1.081], [7.11, 0.934, 1.719], [4.595, 5.03, 1.8], [1.945, 6.258, 0.318], [1.455, 6.902, 3.673], [10.879, 5.32, 5.206], [10.541, 7.936, 8.689], [7.212, 6.782, 1.743], [9.571, 7.676, 3.867]], "O": [[6.039, 9.893, 0.59], [0.187, 7.957, 5.967], [4.613, 7.372, 0.488], [8.341, 0.197, 7.305], [5.208, 2.578, 3.089], [5.679, 10.498, 3.237], [1.529, 5.421, 9.226], [0.208, 4.86, 2.007], [8.436, 1.254, 10.584], [4.919, 10.692, 9.299], [8.06, 9.643, 9.521], [1.521, 3.342, 6.587], [9.977, 0.681, 1.733], [3.008, 6.7, 6.025], [5.422, 7.706, 8.868], [4.345, 5.261, 10.255], [8.324, 9.561, 2.081], [9.635, 11.118, 4.716], [3.293, 4.584, 4.19], [0.343, 3.547, 10.787], [1.809, 8.734, 7.988], [6.675, 3.807, 9.224], [8.138, 6.076, 6.056], [2.485, 11.478, 6.701], [3.906, 3.113, 8.447], [11.182, 10.446, 11.259], [8.12, 6.926, 9.126], [7.028, 8.269, 4.354], [11.009, 1.806, 8.622], [8.92, 3.124, 5.659], [11.224, 7.708, 1.527], [5.927, 4.066, 6.406], [4.272, 0.359, 1.311]]}}, "structure_relaxed_by_dft": {"cubic_cell_side_angstrom": 11.488, "positions_angstrom": {"Al": [[0.686, 5.277, 10.841], [3.793, 3.645, 2.738], [0.045, 8.87, 7.481], [5.42, 8.984, 4.314], [5.368, 6.703, 2.14], [3.192, 6.366, 4.227], [9.357, 10.503, 6.351], [1.967, 0.909, 3.168], [8.776, 8.448, 8.407], [1.027, 6.512, 1.936], [4.089, 11.486, 5.735], [8.632, 1.465, 0.889], [8.029, 7.992, 2.876], [1.394, 10.945, 0.204], [9.82, 6.283, 9.121], [9.43, 4.802, 6.192], [11.173, 7.007, 4.498], [3.723, 5.736, 0.384], [8.422, 7.679, 5.369], [6.945, 10.605, 1.962], [4.969, 3.652, 9.789], [4.925, 0.77, 2.955], [3.348, 1.712, 0.544]], "La": [[2.757, 10.911, 8.99], [10.682, 10.007, 2.561], [6.031, 0.464, 10.852], [9.91, 11.31, 9.38], [4.004, 2.978, 6.077], [6.443, 3.521, 1.338], [6.459, 5.824, 7.727], [2.445, 8.845, 5.54], [0.892, 5.764, 7.065], [3.662, 9.489, 1.516], [1.704, 2.871, 9.079], [6.32, 10.229, 7.429], [6.754, 8.031, 10.915], [7.219, 2.307, 7.187], [3.308, 7.435, 9.506], [0.226, 2.268, 1.179], [0.906, 3.979, 4.124], [0.242, 8.22, 10.832], [0.353, 1.12, 6.33], [9.218, 1.649, 3.879], [9.531, 3.432, 9.86], [9.526, 5.625, 1.546]], "N": [[4.616, 9.68, 5.809], [4.838, 2.542, 11.248], [1.446, 10.966, 2.051], [5.482, 0.993, 6.47], [0.298, 1.68, 3.917], [2.011, 1.032, 10.868], [3.481, 0.598, 4.138], [2.401, 9.476, 10.951], [8.428, 8.932, 6.693], [10.99, 10.577, 7.274], [2.488, 2.511, 2.052], [9.888, 4.833, 8.007], [4.388, 7.657, 3.462], [10.397, 5.871, 10.809], [8.981, 3.293, 1.109], [7.108, 0.935, 1.775], [4.576, 5.036, 1.826], [1.947, 6.261, 0.328], [1.454, 6.896, 3.677], [10.889, 5.332, 5.225], [10.541, 7.94, 8.683], [7.202, 6.769, 1.738], [9.572, 7.659, 3.858]], "O": [[6.047, 9.91, 0.574], [0.184, 7.989, 5.94], [4.605, 7.372, 0.511], [8.379, 0.211, 7.295], [5.183, 2.57, 3.114], [5.678, 10.469, 3.224], [1.513, 5.473, 9.248], [0.199, 4.871, 2.013], [8.413, 1.253, 10.605], [4.941, 10.771, 9.235], [8.049, 9.643, 9.507], [1.526, 3.361, 6.615], [9.967, 0.675, 1.719], [3.013, 6.647, 6.019], [5.418, 7.725, 8.863], [4.352, 5.271, 10.265], [8.321, 9.538, 2.057], [9.646, 11.087, 4.709], [3.27, 4.55, 4.19], [0.354, 3.56, 10.796], [1.802, 8.725, 7.982], [6.692, 3.822, 9.238], [8.135, 6.067, 6.051], [2.53, 0.188, 6.738], [3.935, 3.112, 8.463], [11.207, 10.458, 11.221], [8.122, 6.921, 9.135], [7.028, 8.264, 4.351], [11.014, 1.795, 8.659], [8.948, 3.129, 5.66], [11.244, 7.738, 1.525], [5.906, 4.073, 6.41], [4.28, 0.365, 1.303]]}}, "run_times": ["melt and quench on the learned potential PET-MAD-S 1.6 (with VASP's single points, to correct its pressure), 6 runs (99 to 101 atoms): 7,029 to 7,885 s each on 4 vCPUs (AMD EPYC).", "r²SCAN+rVV10 relaxation in VASP, 6 runs (99 to 101 atoms): 502 to 3,657 s each on 16 vCPUs (AMD EPYC).", "r²SCAN response to a field in VASP, 4 runs (101 atoms): 2,677 to 4,606 s each on 16 vCPUs (AMD EPYC).", "r²SCAN+rVV10 force constants in VASP, 4 runs (101 atoms): 706 to 1,269 s each on 16 vCPUs (AMD EPYC).", "r²SCAN+rVV10 elastic constants in VASP, 6 runs (99 to 101 atoms): 1,269 to 2,046 s each on 16 vCPUs (AMD EPYC, Intel Xeon).", "HSE06 levels in VASP, 4 runs (101 atoms): 412 to 685 s each on 16 vCPUs (AMD EPYC).", "r²SCAN optical spectrum in VASP, 4 runs (101 atoms): 1,125 to 1,228 s each on 16 vCPUs (AMD EPYC)."]}